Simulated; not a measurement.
{"series": "Responses to fields and strains: HfO2 with 2 Sc on cation sites, 1 anion vacancy and n uncompensated anion vacancies, in a cell of 32 formula units, stress-free", "what_changes": "the number n", "about": "These values are gathered from the members' own records, and the series may have further members that aren't given here. A pair of members is compared in the methods that have both. The methods disagree on it if two put it in opposite orders, each by more than any stated margin, and it's otherwise too close to tell if one is within that margin. Signs are counted likewise. A percentage is null where the mean size is within the margin. Agreement between methods doesn't show that they're right.", "quantities": [{"quantity": "the polar phase's mean static permittivity", "methods_and_checks": ["DFT, for one domain at 0 K, from structures that the learned potential PET-MAD proposed. Each functional has its own relaxations. Against measurements, the static permittivity of stress-free cells in r²SCAN+rVV10 had errors of −31 to +145% (8 values) in HfO2 and its alloys and −11 to +27% (6 values) in ZrO2 and its alloys."], "members": [{"member": "n = 0 (Hf30Sc2O63)", "r²SCAN+rVV10": 20.8, "r²SCAN": 21.4, "PBEsol": 22.1, "LDA": 21.0, "HSE06": 20.6}, {"member": "n = 1 (Hf30Sc2O62)", "r²SCAN+rVV10": 20.9, "r²SCAN": 21.5, "PBEsol": 22.3, "LDA": 21.2, "HSE06": 20.7}, {"member": "n = 2 (Hf30Sc2O61)", "r²SCAN+rVV10": 21.1, "r²SCAN": 21.7, "PBEsol": 22.6, "LDA": 21.5, "HSE06": 20.9}], "agreement": {"margin": 0.2, "all methods": {"on_each_member's_sign": {"agree": 3, "disagree": 0}, "on_each_pair's_order": {"agree": 1, "disagree": 0, "too_close_to_tell": 2}}, "r²SCAN against r²SCAN+rVV10": {"on_each_member's_sign": {"agree": 3, "disagree": 0}, "on_each_pair's_order": {"agree": 1, "disagree": 0, "too_close_to_tell": 2}, "mean_difference": 0.6, "mean_absolute_difference_as_percent_of_the_mean_size": 2.9, "mean_absolute_difference_in_changes_between_members_as_percent_of_their_mean_size": 0.0}, "PBEsol against r²SCAN+rVV10": {"on_each_member's_sign": {"agree": 3, "disagree": 0}, "on_each_pair's_order": {"agree": 1, "disagree": 0, "too_close_to_tell": 2}, "mean_difference": 1.4, "mean_absolute_difference_as_percent_of_the_mean_size": 6.7, "mean_absolute_difference_in_changes_between_members_as_percent_of_their_mean_size": 66.7}, "LDA against r²SCAN+rVV10": {"on_each_member's_sign": {"agree": 3, "disagree": 0}, "on_each_pair's_order": {"agree": 1, "disagree": 0, "too_close_to_tell": 2}, "mean_difference": 0.3, "mean_absolute_difference_as_percent_of_the_mean_size": 1.4, "mean_absolute_difference_in_changes_between_members_as_percent_of_their_mean_size": 66.7}, "HSE06 against r²SCAN+rVV10": {"on_each_member's_sign": {"agree": 3, "disagree": 0}, "on_each_pair's_order": {"agree": 1, "disagree": 0, "too_close_to_tell": 2}, "mean_difference": -0.2, "mean_absolute_difference_as_percent_of_the_mean_size": 1.0, "mean_absolute_difference_in_changes_between_members_as_percent_of_their_mean_size": 0.0}}}, {"quantity": "the polar phase's e33, in C/m²", "methods_and_checks": ["DFT, for one domain at 0 K, from structures that the learned potential PET-MAD proposed. Each functional has its own relaxations. Signs are for an axis along the polarisation, as counted from the fluorite structure. This quantity wasn't checked against measurements in HfO2 or ZrO2."], "members": [{"member": "n = 0 (Hf30Sc2O63)", "r²SCAN+rVV10": -1.25, "r²SCAN": -1.13, "PBEsol": -1.2, "LDA": -1.32, "HSE06": -1.15}, {"member": "n = 1 (Hf30Sc2O62)", "r²SCAN+rVV10": -1.35, "r²SCAN": -1.22, "PBEsol": -1.29, "LDA": -1.44, "HSE06": -1.22}, {"member": "n = 2 (Hf30Sc2O61)", "r²SCAN+rVV10": -1.51, "r²SCAN": -1.37, "PBEsol": -1.46, "LDA": -1.62, "HSE06": -1.36}], "agreement": {"margin": 0.015, "all methods": {"on_each_member's_sign": {"agree": 3, "disagree": 0}, "on_each_pair's_order": {"agree": 3, "disagree": 0}}, "r²SCAN against r²SCAN+rVV10": {"on_each_member's_sign": {"agree": 3, "disagree": 0}, "on_each_pair's_order": {"agree": 3, "disagree": 0}, "mean_difference": 0.13, "mean_absolute_difference_as_percent_of_the_mean_size": 9.5, "mean_absolute_difference_in_changes_between_members_as_percent_of_their_mean_size": 7.7}, "PBEsol against r²SCAN+rVV10": {"on_each_member's_sign": {"agree": 3, "disagree": 0}, "on_each_pair's_order": {"agree": 3, "disagree": 0}, "mean_difference": 0.0533, "mean_absolute_difference_as_percent_of_the_mean_size": 3.9, "mean_absolute_difference_in_changes_between_members_as_percent_of_their_mean_size": 3.8}, "LDA against r²SCAN+rVV10": {"on_each_member's_sign": {"agree": 3, "disagree": 0}, "on_each_pair's_order": {"agree": 3, "disagree": 0}, "mean_difference": -0.09, "mean_absolute_difference_as_percent_of_the_mean_size": 6.6, "mean_absolute_difference_in_changes_between_members_as_percent_of_their_mean_size": 15.4}, "HSE06 against r²SCAN+rVV10": {"on_each_member's_sign": {"agree": 3, "disagree": 0}, "on_each_pair's_order": {"agree": 3, "disagree": 0}, "mean_difference": 0.127, "mean_absolute_difference_as_percent_of_the_mean_size": 9.2, "mean_absolute_difference_in_changes_between_members_as_percent_of_their_mean_size": 19.2}}}, {"quantity": "the polar phase's d33 with its plane clamped, in pm/V", "methods_and_checks": ["DFT, for one domain at 0 K, from structures that the learned potential PET-MAD proposed. Each functional has its own relaxations. Signs are for an axis along the polarisation, as counted from the fluorite structure. This quantity wasn't checked against measurements in HfO2 or ZrO2."], "members": [{"member": "n = 0 (Hf30Sc2O63)", "r²SCAN+rVV10": -3.08, "r²SCAN": -2.79, "PBEsol": -3.1, "LDA": -3.29, "HSE06": -2.8}, {"member": "n = 1 (Hf30Sc2O62)", "r²SCAN+rVV10": -3.41, "r²SCAN": -3.08, "PBEsol": -3.44, "LDA": -3.69, "HSE06": -3.02}, {"member": "n = 2 (Hf30Sc2O61)", "r²SCAN+rVV10": -3.95, "r²SCAN": -3.58, "PBEsol": -4.02, "LDA": -4.32, "HSE06": -3.47}], "agreement": {"margin": 0.05, "all methods": {"on_each_member's_sign": {"agree": 3, "disagree": 0}, "on_each_pair's_order": {"agree": 3, "disagree": 0}}, "r²SCAN against r²SCAN+rVV10": {"on_each_member's_sign": {"agree": 3, "disagree": 0}, "on_each_pair's_order": {"agree": 3, "disagree": 0}, "mean_difference": 0.33, "mean_absolute_difference_as_percent_of_the_mean_size": 9.5, "mean_absolute_difference_in_changes_between_members_as_percent_of_their_mean_size": 9.2}, "PBEsol against r²SCAN+rVV10": {"on_each_member's_sign": {"agree": 3, "disagree": 0}, "on_each_pair's_order": {"agree": 3, "disagree": 0}, "mean_difference": -0.04, "mean_absolute_difference_as_percent_of_the_mean_size": 1.1, "mean_absolute_difference_in_changes_between_members_as_percent_of_their_mean_size": 5.7}, "LDA against r²SCAN+rVV10": {"on_each_member's_sign": {"agree": 3, "disagree": 0}, "on_each_pair's_order": {"agree": 3, "disagree": 0}, "mean_difference": -0.287, "mean_absolute_difference_as_percent_of_the_mean_size": 8.2, "mean_absolute_difference_in_changes_between_members_as_percent_of_their_mean_size": 18.4}, "HSE06 against r²SCAN+rVV10": {"on_each_member's_sign": {"agree": 3, "disagree": 0}, "on_each_pair's_order": {"agree": 3, "disagree": 0}, "mean_difference": 0.383, "mean_absolute_difference_as_percent_of_the_mean_size": 11.0, "mean_absolute_difference_in_changes_between_members_as_percent_of_their_mean_size": 23.0}}}, {"quantity": "the tetragonal phase's mean static permittivity", "methods_and_checks": ["DFT, for one domain at 0 K, from structures that the learned potential PET-MAD proposed. Each functional has its own relaxations. Against measurements, the static permittivity of stress-free cells in r²SCAN+rVV10 had errors of −31 to +145% (8 values) in HfO2 and its alloys and −11 to +27% (6 values) in ZrO2 and its alloys."], "members": [{"member": "n = 0 (Hf30Sc2O63)", "note": "In r²SCAN the tetragonal cell has distorted with the cell's own period, and only 46% of the Hf and Zr that could have eight bonds keep them. That can halve its permittivity. The other methods are in a less distorted form.", "r²SCAN+rVV10": 66.7, "r²SCAN": 34.1, "PBEsol": 74.7, "LDA": 48.2, "HSE06": 87.3}, {"member": "n = 1 (Hf30Sc2O62)", "note": "In every method the tetragonal cell has distorted with the cell's own period, and only 31 to 53% of the Hf and Zr that could have eight bonds keep them. That can halve its permittivity.", "r²SCAN+rVV10": 30.1, "r²SCAN": 29.2, "PBEsol": 30.2, "LDA": 31.5, "HSE06": 28.2}, {"member": "n = 2 (Hf30Sc2O61)", "note": "In every method the tetragonal cell has distorted with the cell's own period, and only 27 to 53% of the Hf and Zr that could have eight bonds keep them. That can halve its permittivity.", "r²SCAN+rVV10": 26.7, "r²SCAN": 26.5, "PBEsol": 27.8, "LDA": 28.1, "HSE06": 25.4}], "agreement": {"margin": 0.3, "all methods": {"on_each_member's_sign": {"agree": 3, "disagree": 0}, "on_each_pair's_order": {"agree": 3, "disagree": 0}}, "r²SCAN against r²SCAN+rVV10": {"on_each_member's_sign": {"agree": 3, "disagree": 0}, "on_each_pair's_order": {"agree": 3, "disagree": 0}, "mean_difference": -11.2, "mean_absolute_difference_as_percent_of_the_mean_size": 27.3, "mean_absolute_difference_in_changes_between_members_as_percent_of_their_mean_size": 81.0}, "PBEsol against r²SCAN+rVV10": {"on_each_member's_sign": {"agree": 3, "disagree": 0}, "on_each_pair's_order": {"agree": 3, "disagree": 0}, "mean_difference": 3.07, "mean_absolute_difference_as_percent_of_the_mean_size": 7.4, "mean_absolute_difference_in_changes_between_members_as_percent_of_their_mean_size": 19.8}, "LDA against r²SCAN+rVV10": {"on_each_member's_sign": {"agree": 3, "disagree": 0}, "on_each_pair's_order": {"agree": 3, "disagree": 0}, "mean_difference": -5.23, "mean_absolute_difference_as_percent_of_the_mean_size": 17.2, "mean_absolute_difference_in_changes_between_members_as_percent_of_their_mean_size": 49.8}, "HSE06 against r²SCAN+rVV10": {"on_each_member's_sign": {"agree": 3, "disagree": 0}, "on_each_pair's_order": {"agree": 3, "disagree": 0}, "mean_difference": 5.8, "mean_absolute_difference_as_percent_of_the_mean_size": 19.3, "mean_absolute_difference_in_changes_between_members_as_percent_of_their_mean_size": 56.2}}}, {"quantity": "the monoclinic phase's mean static permittivity", "methods_and_checks": ["DFT, for one domain at 0 K, from structures that the learned potential PET-MAD proposed. Each functional has its own relaxations. Against measurements, the static permittivity of stress-free cells in r²SCAN+rVV10 had errors of −31 to +145% (8 values) in HfO2 and its alloys and −11 to +27% (6 values) in ZrO2 and its alloys."], "members": [{"member": "n = 0 (Hf30Sc2O63)", "r²SCAN+rVV10": 17.1, "r²SCAN": 17.4, "PBEsol": 18.0, "LDA": 17.2, "HSE06": 16.8}, {"member": "n = 1 (Hf30Sc2O62)", "r²SCAN+rVV10": 17.2, "r²SCAN": 17.6, "PBEsol": 18.2, "LDA": 17.5, "HSE06": 16.9}, {"member": "n = 2 (Hf30Sc2O61)", "r²SCAN+rVV10": 17.4, "r²SCAN": 17.8, "PBEsol": 18.4, "LDA": 17.7, "HSE06": 17.0}], "agreement": {"margin": 0.2, "all methods": {"on_each_member's_sign": {"agree": 3, "disagree": 0}, "on_each_pair's_order": {"agree": 0, "disagree": 0, "too_close_to_tell": 3}}, "r²SCAN against r²SCAN+rVV10": {"on_each_member's_sign": {"agree": 3, "disagree": 0}, "on_each_pair's_order": {"agree": 1, "disagree": 0, "too_close_to_tell": 2}, "mean_difference": 0.367, "mean_absolute_difference_as_percent_of_the_mean_size": 2.1, "mean_absolute_difference_in_changes_between_members_as_percent_of_their_mean_size": null}, "PBEsol against r²SCAN+rVV10": {"on_each_member's_sign": {"agree": 3, "disagree": 0}, "on_each_pair's_order": {"agree": 1, "disagree": 0, "too_close_to_tell": 2}, "mean_difference": 0.967, "mean_absolute_difference_as_percent_of_the_mean_size": 5.6, "mean_absolute_difference_in_changes_between_members_as_percent_of_their_mean_size": null}, "LDA against r²SCAN+rVV10": {"on_each_member's_sign": {"agree": 3, "disagree": 0}, "on_each_pair's_order": {"agree": 1, "disagree": 0, "too_close_to_tell": 2}, "mean_difference": 0.233, "mean_absolute_difference_as_percent_of_the_mean_size": 1.4, "mean_absolute_difference_in_changes_between_members_as_percent_of_their_mean_size": null}, "HSE06 against r²SCAN+rVV10": {"on_each_member's_sign": {"agree": 3, "disagree": 0}, "on_each_pair's_order": {"agree": 0, "disagree": 0, "too_close_to_tell": 3}, "mean_difference": -0.333, "mean_absolute_difference_as_percent_of_the_mean_size": 1.9, "mean_absolute_difference_in_changes_between_members_as_percent_of_their_mean_size": null}}}]}